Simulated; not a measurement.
{"formula": "TlAsSe2", "space_group": "P2_1/c", "property": "relaxed structure and ground state", "method": {"name": "MS2", "program": "VASP 6.6.1", "in_general": "The crystal is relaxed with density functional theory in VASP, a plane-wave PAW code, using MS2, a meta-GGA functional, with spin. DFT starts from a learned potential's guess (PET-MAD or PET-OMat) where that lies near the starting structure, and from the starting structure too where the guess goes far. A few collinear magnetic orders are tried wherever a moment survives, and the relaxation keeps the starting symmetry unless such an order lowers it. All this is at 0 K, for perfectly ordered crystals, without zero-point energy, spin–orbit coupling, a Hubbard U or long-range dispersion forces. VASP gives the energies, forces and stresses, and our own optimiser moves the atoms and the cell, with the stress corrected for the finite cutoff. In our tests, runs on one structure settled in states up to 0.17 eV per atom apart, and volumes were up to 8% too small.", "caveats": ["Spin–orbit coupling, which is left out, may narrow this gap. In our tests on 202 insulators with thallium, pooled over methods from PBE and r²SCAN to hybrids and G₀W₀, it took 0.15 eV off the gap in the median, and up to 1.0."]}, "structure": {"cell": {"a": 6.298, "b": 23.835, "c": 12.503, "beta": 108.5}, "sites": [["Tl", "4e", 0.0517, 0.1776, 0.2715], ["Tl", "4e", 0.1332, 0.5675, 0.6084], ["Tl", "4e", 0.1586, 0.0799, 0.6195], ["Tl", "4e", 0.3269, 0.1697, 0.9951], ["As", "4e", 0.2156, 0.7098, 0.0113], ["As", "4e", 0.3588, 0.6872, 0.7515], ["As", "4e", 0.4141, 0.5524, 0.356], ["As", "4e", 0.4188, 0.0549, 0.3959], ["Se", "4e", -0.0104, 0.6899, 0.761], ["Se", "4e", 0.1536, 0.6933, 0.4857], ["Se", "4e", 0.2146, 0.06, 0.1602], ["Se", "4e", 0.2365, 0.5619, 0.1485], ["Se", "4e", 0.3502, 0.0445, 0.8708], ["Se", "4e", 0.3452, 0.5436, 0.8909], ["Se", "4e", 0.4478, 0.1939, 0.5417], ["Se", "4e", 0.438, 0.716, 0.2195]], "relaxed_in": "MS2", "starting_structure": "a measured one from the Crystallography Open Database", "before_relaxation": {"space_group": "P2_1/c", "cell": {"a": 6.243, "b": 23.633, "c": 12.356, "beta": 106.66}, "sites": [["Tl", "4e", 0.0498, 0.1782, 0.2779], ["Tl", "4e", 0.1452, 0.5642, 0.6038], ["Tl", "4e", 0.152, 0.0743, 0.6166], ["Tl", "4e", 0.3366, 0.1716, 0.9951], ["As", "4e", 0.2152, 0.7027, 0.0051], ["As", "4e", 0.3765, 0.6894, 0.7474], ["As", "4e", 0.4101, 0.554, 0.3598], ["As", "4e", 0.4202, 0.0562, 0.3914], ["Se", "4e", 0.0105, 0.6903, 0.7627], ["Se", "4e", 0.1473, 0.6957, 0.4812], ["Se", "4e", 0.2256, 0.065, 0.1639], ["Se", "4e", 0.2292, 0.5674, 0.1479], ["Se", "4e", 0.3398, 0.0442, 0.8714], ["Se", "4e", 0.345, 0.5416, 0.885], ["Se", "4e", 0.4364, 0.1938, 0.5487], ["Se", "4e", 0.4432, 0.7148, 0.2196]]}}, "values": {"volume_Å3_per_atom": 27.81, "density_g_per_cm3": 6.53, "formation_energy_eV_per_atom": -0.222, "band_gap_eV": 1.2, "least_direct_gap_eV": 1.2, "magnetic_order": "none"}, "measured": ["Measured at an unlisted temperature: a = 6.243 Å, b = 23.633 Å, c = 12.356 Å and β = 106.66° (Wacker and Kutoglu, Zeitschrift für Kristallographie - New Crystal Structures, 2003; COD 8100311). The relaxed volume is 1.9% larger. In the measured cell, the relaxed fractional coordinates put every atom within 0.19 Å of its measured place."], "notes_on_the_results": {"notes": ["Relaxed TlAsSe₂: space group P2_1/c, 64 atoms in the primitive cell, 27.81 Å³ per atom, 6.53 g/cm³", "Neighbours: Tl1 and Tl3 have 7 Se at 3.08 to 3.61 Å. Tl2 has 6 Se at 3.12 to 3.41 Å, 1 As at 3.43 Å and 1 Tl at 3.69 Å [1 more Se at 3.75 Å]. Tl4 has 7 Se at 3.16 to 3.58 Å, 1 As at 3.46 Å and 1 Tl at 3.69 Å [2 more As at 4.09 to 4.18 Å]. As1 has 3 Se (1 at 2.35, 1 at 2.44 and 1 at 2.54 Å) [AsSe₃ trigonal pyramid]. As2 and As3 have 3 Se at 2.36 to 2.49 Å and 1 Tl at 3.43 to 3.46 Å. As4 has 4 Se at 2.39 to 2.82 Å. Se1 has 1 As at 2.37 Å and 3 Tl (1 at 3.18, 1 at 3.23 and 1 at 3.30 Å). Se2 and Se5 have 1 As at 2.35 to 2.36 Å and 4 Tl at 3.08 to 3.39 Å. Se3 has 2 As at 2.42 and 2.82 Å (87° apart) and 4 Tl at 3.12 to 3.54 Å. Se4, Se6, Se7 and Se8 have 2 As at 2.39 to 2.62 Å (92 to 99° apart) and 3 Tl at 3.25 to 3.61 Å.", "DFT ends in this structure both from the starting structure and from a learned potential's guess.", "Formation energy: −0.222 eV per atom, from hcp Tl (space group P6_3/mmc), grey As (space group R-3m) and trigonal Se (space group P3_121).", "Magnetism: no moments survive from a start with parallel spins.", "Band gap (MS2): 1.20 eV, direct, at a point near k = (0.5, 0.33, 0). Spin–orbit coupling, which is left out, may narrow this gap. In our tests on 202 insulators with thallium, pooled over methods from PBE and r²SCAN to hybrids and G₀W₀, it took 0.15 eV off the gap in the median, and up to 1.0. Here k is in the reciprocal axes of the conventional cell."]}, "run_times": {"this_calculation": ["The learned potential PET-MAD, first guess at the structure, which DFT may not use (64 atoms): 17 s on 4 vCPUs (Intel Xeon).", "VASP, MS2 single point, 2 runs (64 atoms, 6 k-points, spin-polarised, light settings): 48 min to 2.3 h each on 16 vCPUs (AMD EPYC).", "The learned potential PET-OMat, finite-difference Hessian to precondition DFT's relaxation, 3 runs (64 atoms): 17 to 28 s each on 4 vCPUs (AMD EPYC), summing to 68 s.", "VASP, MS2 relaxation, 3 runs (64 atoms): from 71 min (4 k-points, 7 steps) to 2.5 h (6 k-points, 11 steps) on 32 vCPUs (AMD EPYC), summing to 5.6 h.", "VASP, MS2 single point with band energies (64 atoms, 8 k-points, bands at 142 k-points): 4.6 h on 32 vCPUs (AMD EPYC).", "Together these used 377 vCPU-hours."]}}